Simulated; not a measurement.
{"formula": "Ge3TeSe2", "space_group": "Cmc2_1", "property": "spin–orbit splittings at the band edges", "method": {"name": "r²SCAN with spin–orbit coupling", "program": "dft", "known_error": "In our tests on 11 semiconductors with no atom heavier than tellurium, r²SCAN's split-off energies were typically 5% under the measured ones (in Carrier and Wei, arXiv:cond-mat/0403409), while its gaps are usually too narrow, and its spin splittings have had only one test against measurement (Sakano et al., arXiv:1205.3005)."}, "notes": ["The bands, and so the gap, were made self-consistent with spin–orbit coupling, with no atom moved.", "Coordinates of k are in the reciprocal axes of the conventional cell."], "caution": "The crystal's structure or ground state is in some doubt; see the notes after the results.", "values": {"r²SCAN_gap_without_the_coupling_eV": 0.37, "r²SCAN_gap_with_the_coupling_eV": 0.35, "valence_top_at": "near k = (0.58, 0, 0)", "conduction_bottom_at": "zone-boundary point k = (1, 0, 0)", "valence_spin_splitting_meV": 7, "conduction_spin_splitting_meV": 0, "conduction_spin_splitting_coefficient_α_eV_Å": "under 0.05"}, "structure": {"cell": {"a": 11.154, "b": 11.047, "c": 5.984}, "sites": [["Ge", "4a", 0, 0.18, 0], ["Ge", "8b", 0.174, 0.3274, 0.4691], ["Te", "4a", 0, 0.1556, 0.5239], ["Se", "8b", 0.1665, 0.3332, 0.0278]], "relaxed_in": "r²SCAN+rVV10", "starting_structure": "a calculated one from the Alexandria database"}, "ground_state": {"method": "r²SCAN+rVV10", "program": "dft", "energy_above_hull_meV_per_atom": 149, "magnetic_order": "none"}, "notes_on_the_results": {"notes": ["Without the coupling, neither edge is a threefold level that lies clear of the other bands, so no split-off energy is given.", "Spins at the valence edge: the band's two branches lie 7.1 meV apart. The edge is a valley away from the k-points at which time reversal makes them meet, so it has no linear coefficient. Of such points the band comes nearest to the edge at the zone-boundary point k = (1, 0, 0), 255 meV lower, near which its branches part by 2αk, with α of 0.45 eV Å along [0 1 0] and next to nothing across it.", "Spins at the conduction edge: the band's two branches lie within 1 meV of each other. Near the zone-boundary point k = (1, 0, 0) they have no splitting that is linear in k, or one with a coefficient under 0.05 eV Å. The fit gives about 0.014, which is too small to be resolved here.", "The remaining notes are on the crystal's structure and ground state.", "Another structure of this formula, one from OQMD in space group P3m1, lies 94 meV per atom below the crystal.", "In r²SCAN+rVV10, a gap as narrow as this crystal's is often half the real one, or less."]}, "run_times": {"this_property": ["r²SCAN single point, 2 runs (12 atoms): 13 s (24 k-points) and 41 s (120 k-points) on 4 vCPUs (AMD EPYC).", "r²SCAN single point with band energies (12 atoms, 64 k-points, bands at 86 k-points): 19 s on 16 vCPUs (AMD EPYC).", "r²SCAN single point with band energies, 2 runs (12 atoms, 64 k-points): 57 s (bands at 30 k-points) and 67 s (bands at 37 k-points) on 4 vCPUs (AMD EPYC).", "r²SCAN+SOC single point with band energies (12 atoms, 48 k-points, with a search for the band edges over many further k-points): 69 s on 16 vCPUs (AMD EPYC).", "Together these used 35 vCPU-minutes."]}}